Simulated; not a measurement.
{"formula": "VOF3", "space_group": "P2_1/c", "property": "point defect", "of": {"defect": "O vacancy"}, "method": {"name": "DD-RSH-CAM supercell at one k-point, with the atoms held where r²SCAN+rVV10 left them after a search in PBEsol, and corrected for its size", "program": "VASP 6.6.1, with our DFT code for the band gap and the permittivities, and pydefect 0.10.1 for the correction", "known_error": "Seven anion vacancies' levels were 0.2 eV from measured ones on average."}, "notes": ["Charges from +2 to 0 were calculated, in a supercell of 80 atoms whose images lie 10.7 Å apart. There, at one mean-value k-point, away from Γ, VASP relaxed six defect structures with PBEsol, and then, with r²SCAN+rVV10, the best at each charge that the defect held. A relaxation stops, often at its first step in the second functional, once it is predicted to gain under 4 meV more in the first or 8 meV in the second, and that gain is counted. One that runs out of steps may have up to 50 meV left. The size correction (after Kumagai and Oba) uses a static permittivity of 3.7 to 6.4 by axis.", "VASP then ran DD-RSH-CAM on three of the defect's structures and on the perfect cell, with the atoms held. Those are the states that were stable in r²SCAN or might become so, and the hybrid hasn't tested any other charge. The valence-band top is the perfect cell's highest level, moved by r²SCAN's step from its k-point to the true top, and the gap of 8.6 eV is DD-RSH-CAM's by our DFT code. DD-RSH-CAM's share of exact exchange falls from 100% at short range to 38% at long range, which is the inverse of the crystal's electronic permittivity, and is half way between at 0.3 Å. Where a band edge is made of d levels whose shell isn't full, DD-RSH-CAM's gap can be far too wide: by 1 to 3 eV in the monoxides from MnO to NiO (Liu et al., 2020, J. Phys.: Condens. Matter 32, 015502). In our tests it is 0.7 eV too wide in TiO₂, whose shell is empty, and in LiCoO₂, whose cobalt has no moment, it is 6.5 eV where HSE06 gives 4.2.", "The remaining notes are on the crystal's structure and ground state.", "In our tests on thirteen oxides of pentavalent V, the gap in r²SCAN was from 13% narrower than the measured one to 30% wider, and more often wider."], "caution": "Some of these results are doubtful; see the notes after them.", "values": {"stable_charges": null, "transition_levels": null}, "structure": {"cell": {"a": 5.483, "b": 4.991, "c": 9.255, "beta": 91.19}, "sites": [["V", "4e", 0.1746, 0.0836, 0.3758], ["O", "4e", 0.3029, 0.1664, 0.9406], ["F", "4e", 0.0478, 0.2066, 0.2102], ["F", "4e", 0.1537, 0.6365, 0.0458], ["F", "4e", 0.4105, 0.6105, 0.8146]], "relaxed_in": "r²SCAN+rVV10", "starting_structure": "a measured one from the Crystallography Open Database"}, "ground_state": {"method": "r²SCAN+rVV10", "program": "our DFT code", "energy_above_hull_meV_per_atom": 0, "magnetic_order": "none"}, "notes_on_the_results": {"notes": ["Its levels in DD-RSH-CAM aren't settled, since not every run finished soundly.", "Counting from the valence-band top, the study from r²SCAN+rVV10's energies, in HSE06's gap of 5.4 eV, has (+2/+1) at 1.26 eV; (+1/0) at 3.51 eV. That puts (+2/+1) 4.14 eV and (+1/0) 1.88 eV below HSE06's conduction-band bottom.", "These further numbers aren't settled. By DD-RSH-CAM's own states, at +2 and +1, (+2/+1) lies 0.69 eV above the valence-band top."]}, "run_times": {"this_property": ["Our DFT code, r²SCAN DFPT permittivity and Born charges with their ground state (20 atoms, 36 k-points, further k-points of its own for the field's response): 8 s on 16 vCPUs (AMD EPYC).", "Our DFT code, RPA@r²SCAN dielectric matrix at one q-point with its ground state (20 atoms, 4 k-points, 1,056 empty bands, 150 eV screening cutoff): 25 s on 16 vCPUs (AMD EPYC).", "Our DFT code, DD-RSH-CAM single point (20 atoms, 24 k-points): 60 s on 16 vCPUs (AMD EPYC).", "Our DFT code, DD-RSH-CAM's screened stand-in single point with band energies (20 atoms, 24 k-points, bands at 5 k-points): 2.0 min on 16 vCPUs (AMD EPYC).", "Our DFT code, r²SCAN single point (20 atoms, 36 k-points): 10 s on 4 vCPUs (AMD EPYC).", "Our DFT code, r²SCAN single point (20 atoms, 150 k-points): 8 s on 16 vCPUs (AMD EPYC).", "Our DFT code, r²SCAN single point with band energies, 2 runs (20 atoms, 36 k-points): 7 s (bands at 46 k-points) and 9 s (bands at 93 k-points) on 16 vCPUs (AMD EPYC).", "Our DFT code, r²SCAN single point with band energies (20 atoms, 72 k-points, bands at 4 k-points): 16 s on 4 vCPUs (AMD EPYC).", "Our DFT code, HSE06 single point with band energies (20 atoms, 24 k-points, bands at 5 k-points): 71 s on 16 vCPUs (AMD EPYC).", "Our DFT code, r²SCAN DFPT Γ-point phonons, permittivity and Born charges with their ground state (20 atoms, 36 k-points, further k-points of its own for the field's response): 46 s on 16 vCPUs (AMD EPYC).", "pydefect, finite-size charge corrections, 8 runs: 2 to 3 s each on 4 vCPUs, summing to 20 s.", "Its runs, timed or not, include those on the perfect crystal, and the semilocal search for the defect's structures."]}}